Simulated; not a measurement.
{"formula": "KSb", "space_group": "P2_1/c", "property": "relaxed structure and ground state", "method": {"name": "vdW-DF2", "program": "VASP 6.6.1", "in_general": "The crystal is relaxed with density functional theory in VASP, a plane-wave PAW code, using vdW-DF2, a nonlocal van der Waals functional, with spin. DFT starts from a learned potential's guess (PET-MAD or PET-OMat) where that lies near the starting structure, and from the starting structure too where the guess goes far. A few collinear magnetic orders are tried wherever a moment survives, and the relaxation keeps the starting symmetry unless such an order lowers it. All this is at 0 K, for perfectly ordered crystals, without zero-point energy, spin–orbit coupling or a Hubbard U. VASP gives the energies, forces and stresses, and our own optimiser moves the atoms and the cell, with the stress corrected for the finite cutoff."}, "values": {"volume_Å3_per_atom": 41.01, "density_g_per_cm3": 3.26, "formation_energy_eV_per_atom": -0.547, "band_gap_eV": 0.58, "least_direct_gap_eV": 0.6, "magnetic_order": "none"}, "structure": {"cell": {"a": 7.404, "b": 7.147, "c": 13.747, "beta": 115.56}, "sites": [["K", "4e", 0.2217, 0.1018, 0.33], ["K", "4e", 0.2388, 0.6663, 0.5344], ["Sb", "4e", 0.3144, 0.167, 0.6189], ["Sb", "4e", 0.3173, 0.6009, 0.2883]], "relaxed_in": "vdW-DF2", "starting_structure": "a measured one from the Crystallography Open Database", "before_relaxation": {"space_group": "P2_1/c", "cell": {"a": 7.156, "b": 6.917, "c": 13.355, "beta": 115.17}, "sites": [["K", "4e", 0.2189, 0.101, 0.3318], ["K", "4e", 0.2395, 0.6668, 0.5317], ["Sb", "4e", 0.3191, 0.1662, 0.6231], ["Sb", "4e", 0.3222, 0.6009, 0.2865]]}}, "measured": ["Measured at an unlisted temperature: a = 7.156 Å, b = 6.917 Å, c = 13.355 Å and β = 115.17° (Zeitschrift für Kristallographie 155, 307, 1981; COD 8103558). The relaxed volume is 9.7% larger. In the measured cell, the relaxed fractional coordinates put every atom within 0.06 Å of its measured place."], "notes_on_the_results": {"notes": ["Relaxed KSb: space group P2_1/c, 16 atoms in the primitive cell, 41.01 Å³ per atom, 3.26 g/cm³", "Neighbours: K1 has 6 Sb at 3.60 to 3.76 Å and 2 K at 3.97 and 4.16 Å [1 more Sb at 4.37 Å]. K2 has 6 Sb at 3.67 to 3.90 Å and 3 K (1 at 3.97, 1 at 4.02 and 1 at 4.16 Å) [1 more Sb at 4.48 Å]. Sb1 has 2 Sb at 2.97 and 3.01 Å (109° apart) and 6 K at 3.65 to 3.90 Å [1 more K at 4.48 Å]. Sb2 has 2 Sb at 2.97 and 3.01 Å (113° apart) and 6 K at 3.60 to 3.74 Å [1 more K at 4.37 Å].", "Formation energy: −0.547 eV per atom, from bcc K (space group Im-3m) and rhombohedral Sb (space group R-3m).", "Magnetism: no moments survive from a start with parallel spins.", "Band gap (vdW-DF2): 0.58 eV, indirect, from a point near k = (0.12, 0, 0.25) to a point near k = (0.25, 0, −0.07). At their nearest, the two edges' k-points lie 0.15 Å⁻¹ apart. The least direct gap is 0.60 eV, at a point near k = (0.25, 0, −0.07). Here k is in the reciprocal axes of the conventional cell."]}, "run_times": {"this_calculation": ["VASP, vdW-DF2 single point (16 atoms, 8 k-points, spin-polarised, light settings): 2.2 min on 32 vCPUs (Intel Xeon).", "The learned potential PET-OMat, finite-difference Hessian to precondition DFT's relaxation, 2 runs (16 atoms): 7 to 16 s each on 4 vCPUs (AMD EPYC).", "VASP, vdW-DF2 relaxation, 2 runs (16 atoms): 7.9 min (36 k-points, 3 steps) and 17 min (18 k-points, 7 steps) on 32 vCPUs (AMD EPYC).", "VASP, vdW-DF2 single point with band energies (16 atoms, 36 k-points, bands at 86 k-points): 8.8 min on 32 vCPUs (AMD EPYC).", "Together these used 19 vCPU-hours."]}}